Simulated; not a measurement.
{"formula": "ZnGaAsS", "space_group": "R3m", "property": "point defect", "of": {"defect": "C on As's site"}, "method": {"name": "r²SCAN supercell at one k-point, searched from several starting structures in PBEsol, corrected for its size, and set against HSE06's band edges", "program": "VASP 6.6.1, with our DFT code for the band edges and the permittivity, and pydefect 0.10.1 for the correction", "known_error": "Twenty-four acceptors' levels were 0.26 eV from measured ones on average, and mostly too deep; formation energies were 0.5 eV off for Schottky and Frenkel pairs, nearly all in halides, and a like calculation of neutral oxygen vacancies was 0.8 eV off."}, "notes": ["Charges from +1 to −1 were calculated, in a supercell of 48 atoms whose images lie 10.4 Å apart. There, at one mean-value k-point, away from Γ, VASP relaxed ten defect structures with PBEsol, and then, with r²SCAN, the best at each charge that the defect held. A relaxation stops, often at its first step in the second functional, once it is predicted to gain under 4 meV more in the first or 8 meV in the second, and that gain is counted. One that runs out of steps may have up to 50 meV left. The size correction (after Kumagai and Oba) uses a static permittivity of 10.7 to 11.1 by axis.", "Only the nearest neighbours are listed, so longer bonds may be left out.", "The remaining notes are on the crystal's structure and ground state.", "The gap in r²SCAN is typically 20 to 30% too narrow, by our tests."], "caution": "Some of these results are doubtful; see the notes after them.", "structure": {"cell": {"a": 3.922, "c": 19.163}, "sites": [["Zn", "3a", 0, 0, 0], ["Ga", "3a", 0, 0, 0.4974], ["As", "3a", 0, 0, 0.8732], ["S", "3a", 0, 0, 0.3748]], "relaxed_in": "r²SCAN", "starting_structure": "a calculated one, made by putting other elements into a structure from the Materials Project or the Crystallography Open Database and relaxing it with the learned potential PET-OMat"}, "values": {"host_band_gap_eV": 1.92, "stable_charges": [0, -1], "transition_levels": [{"charges": "0/-1", "above_valence_band_eV": 0.04, "below_conduction_band_eV": 1.87, "kind": "shallow acceptor"}], "formation_energy_with_fermi_level_at_valence_band_top_eV": {"0": 2.18, "-1": 2.22}, "formation_energy_with_fermi_level_in_mid_gap_eV": 1.26, "growth_for_these_energies": {"favours_the_defect": "most", "chemical_potentials_from_elements_at_0_K_eV": {"C": 0.0, "As": -0.91}, "in_equilibrium_with": ["the phases into which the crystal would decompose, in its place", "elemental C", "elemental Ga", "solid GaAs from the Materials Project"]}}, "ground_state": {"method": "r²SCAN", "program": "our DFT code", "energy_above_hull_meV_per_atom": 40, "magnetic_order": "none"}, "notes_on_the_results": {"notes": ["Aligned by the mean electrostatic potential, HSE06's valence-band top lies 0.21 eV below r²SCAN's, and its conduction-band bottom 0.22 eV above r²SCAN's, whose gap is 1.48 eV with the supercell's settings. Unless it is said below, a deep level stays put while those edges move, so its depth changes by that edge's shift.", "The level (0/−1) is shallow: no deeper state of its hole was found by a search that began in PBEsol, and a hydrogen-like model with a calculated band mass of 0.39 free-electron masses binds it by roughly 0.045 eV.", "At a charge of −1, it has 3 Ga at 2.01 Å and 1 Zn at 2.04 Å, where As had 3 Ga at 2.41 Å and 1 Zn at 2.43 Å.", "These energies put the crystal 40 meV per atom above its competing phases of other formulas, so it is taken as level with them, which narrows the chemical potentials' range or fixes them.", "With the Fermi level at the valence-band top, the formation energy is 4.34 eV at a charge of +1. By these runs that charge is never stable, and in a larger cell the defect may not keep it."]}, "run_times": {"this_property": ["Our DFT code, r²SCAN single point (4 atoms, 108 k-points): 7 s on 4 vCPUs (Intel Xeon).", "Our DFT code, HSE06 single point with band energies (4 atoms, 196 k-points, bands at 1 k-point): 32 s on 16 vCPUs (AMD EPYC).", "Our DFT code, r²SCAN single point with band energies (4 atoms, 256 k-points, bands at 4 k-points): 6 s on 4 vCPUs (AMD EPYC).", "Our DFT code, r²SCAN DFPT Γ-point phonons, permittivity and Born charges with their ground state (4 atoms, 256 k-points, 864-point k-mesh for the density and further k-points of its own for the field's response): 91 s on 4 vCPUs (AMD EPYC).", "pydefect, finite-size charge corrections, 9 runs: 2 to 3 s each on 4 vCPUs (AMD EPYC), summing to 24 s.", "Its runs, timed or not, include those on the perfect crystal, and any on an element, but not those behind its hull of competing phases."]}}